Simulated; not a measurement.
{"formula": "Ba2IF3", "space_group": "P-3m1", "property": "refractive index and optical absorption", "method": {"name": "r²SCAN by independent particles, moved to HSE06's gap, without excitons, local fields, phonons or spin–orbit coupling", "program": "dft", "known_error": "In our tests on 54 crystals with direct gaps over 1.2 eV, it missed the refractive index measured below the gap by 3% on average, while Abbe numbers were about a quarter too high, and absorption near the edge was often only half the measured."}, "notes": ["If p, d or f levels of I form a band edge, spin–orbit coupling mixes them, which can shrink the spread between polarisations.", "The onsets rest on HSE06's gap, which is too narrow in such halides, and leave out excitons, which lower a real edge and so take back part of that error. In our tests on five, that gap lay from 1.5 eV under the measured edge of absorption to 0.3 above it.", "The remaining notes are on the crystal's structure and ground state.", "The gap of a halide in r²SCAN is typically 25 to 35% too narrow, by our tests.", "With spin–orbit coupling a gap in r²SCAN is usually too narrow, so it needn't be nearer the real one than the gap without."], "caution": "Some of these results are doubtful; see the notes after them.", "structure": {"cell": {"a": 4.491, "c": 8.164}, "sites": [["Ba", "2d", "1/3", "2/3", 0.3201], ["I", "1a", 0, 0, 0], ["F", "1b", 0, 0, 0.5], ["F", "2d", "1/3", "2/3", 0.6474]], "relaxed_in": "r²SCAN", "starting_structure": "a calculated one from the Open Quantum Materials Database"}, "values": {"refractive_index_at_long_wavelengths": 1.76, "electronic_permittivity": 3.11, "refractive_index_at_589_nm": 1.79, "refractive_index_at_589_nm_by_polarisation": {"across c": 1.79, "along c": 1.81}, "birefringence_at_long_wavelengths": 0.024, "birefringence_at_589_nm": 0.025, "abbe_number": 37, "onset_of_direct_absorption_at_1_per_μm_eV": 5.91, "onset_above_band_gap_eV": 0.01, "onset_of_direct_absorption_at_10_per_μm_eV": 6.37, "direct_absorption_at_589_nm_per_μm": 0, "efficiency_of_an_ideal_solar_cell_0.5_μm_thick_by_direct_absorption_percent": 0.0}, "ground_state": {"method": "r²SCAN", "program": "dft", "energy_above_hull_meV_per_atom": 22, "magnetic_order": "none"}, "notes_on_the_results": {"notes": ["Every transition is moved up by 0.42 eV, which makes the least direct gap 5.90 eV, as in HSE06. That is also its band gap, to within 0.02 eV.", "The transition across r²SCAN's least direct gap, at Γ, is allowed: its Kane energy 2|p|²/m is 7.51 eV, as a mean over polarisations (11 across c and 0.00 along c). That is summed over the 2 transitions within about 0.03 eV of the lowest.", "Some polarisation reaches 1 per μm at 5.90 eV, and at 6.80 eV all of them do, a spread of 0.90 eV. By axis, it is first reached at 5.90 eV across c and 6.80 eV along c.", "Up to 13 eV, the mean ε₂, smoothed by 0.1 eV, has peaks of 6.7 at 8.1 eV and 2.6 at 10.9 eV.", "Spin–orbit coupling, which is left out, narrows the least direct gap by 0.35 eV, and may move the onsets by as much."]}, "run_times": {"this_property": ["HSE06 single point with band energies (6 atoms, 75 k-points, bands at 4 k-points): 11 s on 16 vCPUs (Intel Xeon).", "r²SCAN single point with independent-particle optics (6 atoms, 196 k-points, 66 bands, k·p interpolation between the k-points): 28 s on 4 vCPUs (Intel Xeon).", "r²SCAN single point with independent-particle optics (6 atoms, 196 k-points, 1 k-point for the optics, 26 empty bands): 11 s on 4 vCPUs (Intel Xeon).", "Together these used 5.5 vCPU-minutes."]}}